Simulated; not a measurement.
{"series": "Grain boundaries in Au (fcc): the misorientation of the (114) twin, on other planes through [1-10]", "what_changes": "the plane's inclination to (114)", "about": "These values are gathered from the members' own records, and the series may have further members that aren't given here. A pair of members is compared in the methods that have both. The methods disagree on it if two put it in opposite orders, each by more than any stated margin, and it's otherwise too close to tell if one is within that margin. Signs are counted likewise. A percentage is null where the mean size is within the margin. Agreement between methods doesn't show that they're right.", "quantities": [{"quantity": "the boundary's energy, in J/m²", "methods_and_checks": ["DFT at 0 K in the DFT code, on the lowest form that a search with potentials found, but for any that was set aside. r²SCAN relaxed it, and PBEsol and RPBE are single points, scaled to their own bulk volumes. The parted faces keep the boundary's repeat, with no larger reconstruction, and may keep part of the boundary. This sort missed its lab check, of clean boundaries in metals. The median of three of our higher-energy boundaries stood for a polycrystal. The energies were measured hot, and ours are at 0 K. Works of separation are unchecked."], "members": [{"member": "0.0°, Σ9 (114)[1-10] symmetric tilt boundary", "note": "Few or none of the search's random starts led straight to this form, so a lower one may well exist. With all its atoms free, the cleaved cell's thin grains or its second boundary changed, and r²SCAN's work of separation was 1.76 J/m². So the half of it around that boundary was held, which can leave the work a few per cent high. The grains are distorted even in their middles (an atom's neighbours lie up to 0.23 Å from their places), so the two boundaries interact. ", "r²SCAN": 0.273, "PBEsol": 0.37, "RPBE": 0.23}, {"member": "35.3°, Σ9 (111)/(-1-15)[1-10] asymmetric tilt boundary", "note": "With all its atoms free, the cleaved cell's thin grains or its second boundary changed, and r²SCAN's work of separation was 1.64 J/m². So the half of it around that boundary was held, which can leave the work a few per cent high. The grains are distorted even in their middles (an atom's neighbours lie up to 0.15 Å from their places), so the two boundaries interact. ", "r²SCAN": 0.31, "PBEsol": 0.429, "RPBE": 0.252}, {"member": "64.8°, Σ9 (771)/(-5-57)[1-10] asymmetric tilt boundary", "note": "A lower candidate was set aside, since its grains had distorted to their middles or its relaxation hadn't ended. The grains are distorted even in their middles (an atom's neighbours lie up to 0.17 Å from their places), so the two boundaries interact. ", "r²SCAN": 0.319, "PBEsol": 0.461, "RPBE": 0.255}, {"member": "90.0°, Σ9 (221)[1-10] symmetric tilt boundary", "r²SCAN": 0.301, "PBEsol": 0.422, "RPBE": 0.235}], "agreement": {"margin": 0.02, "all methods": {"on_each_member's_sign": {"agree": 4, "disagree": 0}, "on_each_pair's_order": {"agree": 2, "disagree": 0, "too_close_to_tell": 4}}, "PBEsol against r²SCAN": {"on_each_member's_sign": {"agree": 4, "disagree": 0}, "on_each_pair's_order": {"agree": 3, "disagree": 0, "too_close_to_tell": 3}, "mean_difference": 0.12, "mean_absolute_difference_as_percent_of_the_mean_size": 39.8, "mean_absolute_difference_in_changes_between_members_as_percent_of_their_mean_size": 93.2}, "RPBE against r²SCAN": {"on_each_member's_sign": {"agree": 4, "disagree": 0}, "on_each_pair's_order": {"agree": 2, "disagree": 0, "too_close_to_tell": 4}, "mean_difference": -0.0578, "mean_absolute_difference_as_percent_of_the_mean_size": 19.2, "mean_absolute_difference_in_changes_between_members_as_percent_of_their_mean_size": 51.0}}}, {"quantity": "the work of separation, in J/m²", "methods_and_checks": ["DFT at 0 K in the DFT code, on the lowest form that a search with potentials found, but for any that was set aside. r²SCAN relaxed it, and PBEsol and RPBE are single points, scaled to their own bulk volumes. The parted faces keep the boundary's repeat, with no larger reconstruction, and may keep part of the boundary. This sort missed its lab check, of clean boundaries in metals. The median of three of our higher-energy boundaries stood for a polycrystal. The energies were measured hot, and ours are at 0 K. Works of separation are unchecked."], "members": [{"member": "0.0°, Σ9 (114)[1-10] symmetric tilt boundary", "note": "Few or none of the search's random starts led straight to this form, so a lower one may well exist. With all its atoms free, the cleaved cell's thin grains or its second boundary changed, and r²SCAN's work of separation was 1.76 J/m². So the half of it around that boundary was held, which can leave the work a few per cent high. The grains are distorted even in their middles (an atom's neighbours lie up to 0.23 Å from their places), so the two boundaries interact. ", "r²SCAN": 1.83, "PBEsol": 2.08, "RPBE": 1.08}, {"member": "35.3°, Σ9 (111)/(-1-15)[1-10] asymmetric tilt boundary", "note": "With all its atoms free, the cleaved cell's thin grains or its second boundary changed, and r²SCAN's work of separation was 1.64 J/m². So the half of it around that boundary was held, which can leave the work a few per cent high. The grains are distorted even in their middles (an atom's neighbours lie up to 0.15 Å from their places), so the two boundaries interact. ", "r²SCAN": 1.66, "PBEsol": 1.83, "RPBE": 0.96}, {"member": "64.8°, Σ9 (771)/(-5-57)[1-10] asymmetric tilt boundary", "note": "A lower candidate was set aside, since its grains had distorted to their middles or its relaxation hadn't ended. The grains are distorted even in their middles (an atom's neighbours lie up to 0.17 Å from their places), so the two boundaries interact. ", "r²SCAN": 1.61, "PBEsol": 1.83, "RPBE": 0.9}, {"member": "90.0°, Σ9 (221)[1-10] symmetric tilt boundary", "r²SCAN": 1.64, "PBEsol": 1.81, "RPBE": 0.94}], "agreement": {"margin": 0.04, "all methods": {"on_each_member's_sign": {"agree": 4, "disagree": 0}, "on_each_pair's_order": {"agree": 3, "disagree": 0, "too_close_to_tell": 3}}, "PBEsol against r²SCAN": {"on_each_member's_sign": {"agree": 4, "disagree": 0}, "on_each_pair's_order": {"agree": 3, "disagree": 0, "too_close_to_tell": 3}, "mean_difference": 0.203, "mean_absolute_difference_as_percent_of_the_mean_size": 12.0, "mean_absolute_difference_in_changes_between_members_as_percent_of_their_mean_size": 42.6}, "RPBE against r²SCAN": {"on_each_member's_sign": {"agree": 4, "disagree": 0}, "on_each_pair's_order": {"agree": 4, "disagree": 0, "too_close_to_tell": 2}, "mean_difference": -0.715, "mean_absolute_difference_as_percent_of_the_mean_size": 42.4, "mean_absolute_difference_in_changes_between_members_as_percent_of_their_mean_size": 23.5}}}, {"quantity": "the excess volume, in Å³/Å²", "methods_and_checks": ["DFT at 0 K in the DFT code, on the lowest form that a search with potentials found, but for any that was set aside. r²SCAN relaxed it, and PBEsol and RPBE are single points, scaled to their own bulk volumes. The parted faces keep the boundary's repeat, with no larger reconstruction, and may keep part of the boundary. This sort missed its lab check, of clean boundaries in metals. The median of three of our higher-energy boundaries stood for a polycrystal. The energies were measured hot, and ours are at 0 K. Works of separation are unchecked."], "members": [{"member": "0.0°, Σ9 (114)[1-10] symmetric tilt boundary", "note": "Few or none of the search's random starts led straight to this form, so a lower one may well exist. With all its atoms free, the cleaved cell's thin grains or its second boundary changed, and r²SCAN's work of separation was 1.76 J/m². So the half of it around that boundary was held, which can leave the work a few per cent high. The grains are distorted even in their middles (an atom's neighbours lie up to 0.23 Å from their places), so the two boundaries interact. ", "r²SCAN": 0.15}, {"member": "35.3°, Σ9 (111)/(-1-15)[1-10] asymmetric tilt boundary", "note": "With all its atoms free, the cleaved cell's thin grains or its second boundary changed, and r²SCAN's work of separation was 1.64 J/m². So the half of it around that boundary was held, which can leave the work a few per cent high. The grains are distorted even in their middles (an atom's neighbours lie up to 0.15 Å from their places), so the two boundaries interact. ", "r²SCAN": 0.31}, {"member": "64.8°, Σ9 (771)/(-5-57)[1-10] asymmetric tilt boundary", "note": "A lower candidate was set aside, since its grains had distorted to their middles or its relaxation hadn't ended. The grains are distorted even in their middles (an atom's neighbours lie up to 0.17 Å from their places), so the two boundaries interact. ", "r²SCAN": 0.37}, {"member": "90.0°, Σ9 (221)[1-10] symmetric tilt boundary", "r²SCAN": 0.35}]}]}